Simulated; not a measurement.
{"formula": "GeNTe", "space_group": "Cm", "property": "orbital make-up of the electronic states", "method": {"name": "r²SCAN+rVV10, with Löwdin's projections of the states", "program": "our DFT code", "known_error": "In our tests on 61 crystals, our DFT code and VASP agreed within 0.05 eV on a centre and 1 point on a share nine times in ten, but another choice of orbitals often changes a share by 10 to 60% of itself, and typically moves a centre by 0.1 eV, or by 0.3 for an early metal's d and 0.7 for a metal's p."}, "notes": ["Our DFT code projects the states on free atoms' orbitals, made orthogonal by Löwdin's method, and our own script averages over energy, so counts and shares are approximate.", "A shell's centre is the mean energy of the middle 80% of its filled states, over all its element's atoms, and its marks are the means around their 10% and 90% points. Its count includes its share of the bonds, so a formally empty shell has one too.", "What a shell has below the lowest energy that is counted, as in the 2s bands of N, O and F, is left out, so its count can be short.", "Energies are from the valence-band top, and states are counted down to −12 eV, or −17 for Ge 4s and Te 5s. A shell may have gaps between its marks, so its centre is a mean and needn't be a level. Weight in a distant band can pull a mark far out, and the centre too.", "The shares of the highest filled and the lowest empty state are means over any states that are degenerate with them. Those within 0.3 eV can differ, since a flatter band nearby can outweigh that state.", "The rest of the states lies in shells that aren't named, such as most elements' outer s, or in no orbital, as between the atoms.", "These states are calculated without spin–orbit coupling, which would split Te 5p.", "The remaining notes are on the crystal's structure and ground state.", "The gap in r²SCAN+rVV10 is typically 20 to 30% too narrow, by our tests.", "With spin–orbit coupling a gap in r²SCAN+rVV10 is usually too narrow, so it needn't be nearer the real one than the gap without."], "caution": "The crystal's structure or ground state is in some doubt; see the notes after the results.", "values": {"filled_shells": {"Ge 4s": {"electrons_per_atom": 1.8, "centre_eV": -7.1, "lower_mark_eV": -11.3, "upper_mark_eV": -1.5}, "Ge 4p": {"electrons_per_atom": 2.1, "centre_eV": -2.55, "lower_mark_eV": -7.3, "upper_mark_eV": -0.9}, "N 2p": {"electrons_per_atom": 3.0, "centre_eV": -7.24, "lower_mark_eV": -9.1, "upper_mark_eV": -6.0}, "Te 5s": {"electrons_per_atom": 1.8, "centre_eV": -11.09, "lower_mark_eV": -12.7, "upper_mark_eV": -6.3}, "Te 5p": {"electrons_per_atom": 4.0, "centre_eV": -2.75, "lower_mark_eV": -6.3, "upper_mark_eV": -1.0}}, "shares_within_0.3_eV_of_the_valence_band_top_percent": {"Te 5p": 47, "Ge 4p": 35, "Ge 4s": 11, "Te 5s": 4, "N 2p": 1, "the rest": 2}, "shares_within_0.3_eV_of_the_conduction_band_bottom_percent": {"Ge 4p": 60, "Te 5p": 23, "Te 5s": 5, "N 2p": 3, "Ge 4s": 3, "the rest": 6}, "shares_of_the_highest_filled_state_percent": {"Te 5p": 44, "Ge 4p": 39, "Ge 4s": 9, "Te 5s": 4, "the rest": 3}, "shares_of_the_lowest_empty_state_percent": {"Ge 4p": 62, "Te 5p": 21, "Te 5s": 6, "Ge 4s": 3, "N 2p": 2, "the rest": 6}}, "structure": {"cell": {"a": 6.757, "b": 3.906, "c": 13.755, "beta": 102.29}, "sites": [["Ge", "2a", 0, 0, 0], ["Ge", "2a", 0.121, 0, 0.5096], ["N", "2a", 0.481, 0, 0.2263], ["N", "2a", 0.6255, 0, 0.2804], ["Te", "2a", 0.2836, 0, 0.8852], ["Te", "2a", 0.5042, 0, 0.6245]], "relaxed_in": "r²SCAN+rVV10", "starting_structure": "a calculated one from the Alexandria database"}, "ground_state": {"method": "r²SCAN+rVV10", "program": "our DFT code", "energy_above_hull_meV_per_atom": 173, "magnetic_order": "none"}, "notes_on_the_results": {"notes": ["The remaining notes are on the crystal's structure and ground state.", "The crystal's relaxation moved far from the starting structure."]}, "run_times": {"this_property": ["Our DFT code, r²SCAN+rVV10 single point with density of states (6 atoms, 8×8×8 k-mesh, 17×17×17 k-mesh for the density of states): 69 s on 16 vCPUs (AMD EPYC)."]}}